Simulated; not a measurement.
{"fragment": "CH3NCH", "formula": "C2H4N", "face": "NbSi₂(10-12)", "about": "Part of a network of reactions for the thermal atomic layer deposition of NbSi2 on itself. The slab was cut from the crystal at rev-vdW-DF2's lattice (a = 4.810, c = 6.607 Å), and is 7.6 Å thick, with its lowest 52% of atoms held and Si outermost. In rev-vdW-DF2 it had the lowest surface energy, by only 1 to 3%, of 24 endings of 6 low-index faces that aren't polar, each in its smallest cell, at chemical potentials midway between those of the film's equilibria with its two neighbouring solids. In rev-vdW-DF2's tests of this slab with Cl, CO and an adatom, a finer k-mesh than the energies' moved an energy of adsorption by up to 0.006 eV (0.5%), a wider cell (where the site was the same) by 0.01 eV (1.0%), and more held layers by 0.03 eV (2.5%), where the percentages are of those energies' mean size.", "method": "Plane-wave PAW DFT. rev-vdW-DF2 made the structures and vibrations, from starts that learned potentials proposed, and r²SCAN+rVV10, optB88-vdW and RPBE are single points on those structures. optB88-vdW is close kin to rev-vdW-DF2, so their agreement shows little, and RPBE has no dispersion, so it binds large fragments too weakly. A star marks what is adsorbed. Each fragment is alone in its cell on a clean face, where a film that grows is crowded and rough. Energies are electronic, with no zero-point energy unless they say so. The slab is Nb27Si60, with its lowest 45 atoms held, in a cell of 1.53 nm² by 25 Å, with a dipole correction. Its k-mesh is 2×2 shifted for structures and 3×3 shifted for energies, which are extrapolated from a Gaussian smearing of 0.2 eV. Each energy had a search for lower electronic states. rev-vdW-DF2's also tested for a magnet, and the other methods have spin only where it found one. Free molecules and solids were relaxed in rev-vdW-DF2 too, in cells and meshes of their own, and each method has one cutoff for them and the slab. Atoms count as bonded within 1.22 times the sum of their covalent radii plus 0.1 Å, and hollows of different stacking aren't told apart. Wavenumbers are with the slab held still, so by the reduced mass the stretch of a bond to one of its atoms is too low, by up to about half where that atom is much the lighter.", "search": "The learned potential PET-MAD relaxed 112 starts, which were made by docking it at random sites. It then tried 64 changes to the lowest. Another learned potential relaxed 144 more starts. DFT relaxed 5 of the proposed structures.", "known_errors": ["Against 9 binding energies of H, O and small molecules on Ru, Rh and Ir, derived from measurements, the mean absolute error was 0.33 eV (29% of the mean size) in rev-vdW-DF2, 0.49 (43%) in r²SCAN+rVV10, 0.33 (29%) in optB88-vdW and 0.29 (25%) in RPBE. In rev-vdW-DF2, all of them were too strong. RPBE's error is mostly that of NH₃ and two alkanes, which it binds too weakly or not at all. In rev-vdW-DF2, 7 differences between them of over 0.2 eV (0.61 on average) were 25% off, and 100% had the right sign. So rev-vdW-DF2 missed our pass mark (0.2 eV and 25%, with differences under 50% off and 85% right in sign). Trends between faces are barely tested. No measured case had a halogen, a precursor or a large ligand, or was on Mo or a compound.", "A random 75 early fragments were searched again, about three times as hard and from another seed. In rev-vdW-DF2 that found a state over 0.1 eV lower (3% of a mean formation energy) in 6 of them, by at most 0.8 eV. The larger ones among them had had about 50 to 65 starts on PET-MAD, where later ones have 112."], "formation_energy_eV": {"reaction": "2 CH4(g) + NH3(g) → CH3NCH* + 3.5 H2(g)", "rev-vdW-DF2": 1.61, "r²SCAN+rVV10": 1.93, "optB88-vdW": 1.57, "RPBE": 2.75, "range": "1.18 eV, 60% of their mean size (0.36 eV without RPBE)", "signs": "agree"}, "in_rev-vdW-DF2": {"bonded": "C to 1 Nb and 1 Si; N to 1 Nb and 1 Si", "bonds_to_the_slab_Å": {"C1–Si(s)": [1.84], "C1–Nb(s)": [2.36], "N3–Si(s)": [1.87], "N3–Nb(s)": [2.35]}, "own_bonds_Å": {"C1–H2": 1.1, "C1–N3": 1.39, "N3–C4": 1.48, "C4–H5": 1.1, "C4–H6": 1.1, "C4–H7": 1.1}, "bader_charge_e": -1.46, "bader_charges_e": {"C1": -0.49, "H2": 0.05, "N3": -1.4, "C4": 0.31, "H5": 0.02, "H6": 0.03, "H7": 0.03}, "work_function_eV": {"clean": 4.98, "with_it": 4.54}, "d_band_centre_of_the_bonded_atoms_when_clean_eV": 0.61, "largest_move_of_a_slab_atom_Å": 0.16, "wavenumbers_cm-1": "135 200 212 277 335 393 411 676 726 947 1088 1094 1219 1260 1395 1420 1432 2921 2996 3012 3017", "poses_and_their_eV_above_it_on_the_structures_mesh": [["C to 1 Nb and 1 Si; N to 1 Nb and 1 Si", 0.0], ["C to 1 Nb and 1 Si; N to 1 Nb and 1 Si", 0.03], ["C to 1 Nb and 1 Si; N to 1 Nb and 1 Si", 0.06], ["C to 1 Nb and 1 Si; N to 1 Nb and 1 Si", 0.08], ["C to 2 Nb and 1 Si; N to 1 Nb", 0.34]], "structure_Å": "C1 0.00 0.00 0.81; H2 -0.87 0.21 1.44; N3 0.63 -1.21 1.04; C4 0.19 -1.97 2.23; H5 0.56 -3.00 2.17; H6 0.59 -1.48 3.13; H7 -0.91 -1.99 2.28; Nb(s) -0.27 -1.33 -1.12; Si(s) 0.68 1.24 -0.37; Si(s) 2.10 -1.86 0.08"}, "run_times": ["a search for a fragment's poses with the learned potential PET-MAD (94 atoms): 495 s on 16 vCPUs (AMD EPYC).", "relaxations with a learned potential, and not DFT (94 atoms): 25 s on one shared H100.", "rev-vdW-DF2 relaxation of a slab, 6 runs (87 to 94 atoms): 33 to 215 s each on 16 vCPUs (AMD EPYC, Intel Xeon).", "rev-vdW-DF2 single point on a slab, with a search for lower electronic states, 3 runs (87 to 94 atoms): 16 to 442 s each on 16 vCPUs (AMD EPYC, Intel Xeon).", "r²SCAN+rVV10 single point on a slab, with a search for lower electronic states, 2 runs (87 to 94 atoms): 89 to 312 s each on 16 vCPUs (AMD EPYC, Intel Xeon).", "optB88-vdW single point on a slab, with a search for lower electronic states, 2 runs (87 to 94 atoms): 48 to 100 s each on 16 vCPUs (AMD EPYC, Intel Xeon).", "RPBE single point on a slab, with a search for lower electronic states, 2 runs (87 to 94 atoms): 24 to 71 s each on 16 vCPUs (AMD EPYC, Intel Xeon).", "rev-vdW-DF2 force constants of an adsorbate by finite differences in the DFT code, 2 runs (94 atoms): 299 to 386 s each on 16 vCPUs (AMD EPYC)."]}